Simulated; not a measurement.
{"formula": "Cs3NiCl5", "space_group": "P-1", "property": "magnetic ground state among collinear orders", "method": {"name": "r²SCAN+U+rVV10 (U = 2.4 eV on Ni)", "program": "dft", "known_error": "On oxides and halides with a U in our tests, it told rightly whether a magnet has a net moment or is an antiferromagnet in 158 of 184, missed measured ordered moments by 0.3 μB on average, and gave an order to 10 of 11 that really have none. Its competing phases and elements may have used one too. Put on one zero, their energies agreed within 0.13 meV per atom in nine of ten, but about one magnetic run in fifty ended in another state."}, "notes": ["The moments are spins alone, and a site's is that within a sphere whose radius is about 0.4 of its atom's shortest bond.", "A label such as Cl6 counts that element's sites, in the structure's order.", "In our tests on five chlorides and bromides, the gap in r²SCAN with a U was up to 1.5 eV too narrow."], "caution": "Some of these results are doubtful; see the notes after them.", "values": {"magnetic_order": "antiferromagnetic", "kind_of_order_is_decided_in_this_method": false, "net_moment_μB_per_formula_unit": 0.0, "site_moments_μB": {"Ni": [1.68, -1.68], "Cl6": [0.04, -0.04], "Cl5": [0.04, -0.04], "Cl4": [0.05, -0.05], "Cl3": [0.05, -0.05]}, "list_of_orders_from_another_structure_or_filling": [{"order": "spins opposed in half of the Ni–Ni pairs at 6.37 Å and half at 7.38 Å", "energy_meV_per_magnetic_atom": -290}, {"order": "parallel spins", "energy_meV_per_magnetic_atom": 0}, {"order": "the ground state's order (spins opposed in all of the Ni–Ni pairs at 6.37 Å and all at 7.38 Å)", "energy_meV_per_magnetic_atom": 0.0}, {"order": "spins opposed in none of the Ni–Ni pairs at 6.37 Å and all at 7.38 Å", "energy_meV_per_magnetic_atom": 0.0}]}, "structure": {"cell": {"a": 9.071, "b": 9.077, "c": 9.595, "alpha": 62.69, "beta": 61.83, "gamma": 89.97}, "sites": [["Cs", "2i", 0.1542, 0.6522, 0.017], ["Cs", "2i", 0.2446, 0.2502, 0.5], ["Cs", "2i", 0.3294, 0.1531, 0.0155], ["Ni", "2i", 0.276, 0.7513, 0.4997], ["Cl", "1a", 0, 0, 0], ["Cl", "1e", 0.5, 0.5, 0], ["Cl", "2i", 0.0347, 0.8028, 0.6763], ["Cl", "2i", 0.2106, 0.6974, 0.3246], ["Cl", "2i", 0.2982, 0.5039, 0.6948], ["Cl", "2i", 0.4943, 0.9977, 0.3042]], "relaxed_in": "r²SCAN+U+rVV10 (U = 2.4 eV on Ni)", "starting_structure": "a measured one from the Crystallography Open Database"}, "ground_state": {"method": "r²SCAN+U+rVV10", "program": "dft", "energy_above_hull_meV_per_atom": 49}, "notes_on_the_results": {"notes": ["By their coarse meshes of k-points, the list's energies can be several meV off.", "The crystal's structure is within 0.1 Å of space group C2/c.", "The crystal's relaxation began in space group I4/mcm with 18 atoms in the primitive cell, and didn't keep that symmetry.", "The magnetic order is undecided, since the lowest states are too close to rank with confidence. One of them has a net moment of 2.0 μB per formula unit, and the values are for another. Spins are opposed in all of the Ni–Ni pairs at 6.08 Å and in all at 6.11 Å. The spins form alternating (010) layers, 3.9 Å apart. In the usual tetragonal axes of the undistorted crystal, they are (101) layers. With its spins parallel, the net moment is 2.00 μB per formula unit, which counts the spin outside the spheres too.", "This is the lowest state found from eight collinear starts. The list's distances and energies, per Ni, are from rougher runs with fewer k-points, on the structure to which parallel spins first relaxed. With the two compared states relaxed and with the full k-points, this state lies within 0.1 meV per Ni of parallel spins. The gap depends on the order: in r²SCAN+U+rVV10 and on the same k-points, another state, with a net moment of 2.0 μB per formula unit, has a gap that is 0.07 eV narrower. The list leaves out further states, from +0.1 up.", "Parallel spins gain 374 meV per Ni by a distortion that changes the crystal's symmetry, to which an opposed order led, and the comparison allows for that.", "The list is from before parallel spins gained 374 meV per Ni, so its differences hold much of that gain, and aren't couplings of the spins."]}}